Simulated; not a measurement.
{"formula": "YSiSe3", "space_group": "P2_1/c", "property": "point defect", "of": {"defect": "Si vacancy"}, "method": {"name": "HSE06 supercell at one k-point, with the atoms held where r²SCAN left them after a search in PBEsol, and corrected for its size", "program": "VASP 6.6.1, with our DFT code for the band gap and the permittivities, and pydefect 0.10.1 for the correction"}, "notes": ["VASP then ran HSE06 on six of the defect's structures and on the perfect cell, with the atoms held. Those are the states that were stable in r²SCAN or might become so, and the hybrid hasn't tested any other charge. The valence-band top is the perfect cell's highest level, moved by r²SCAN's step from its k-point to the true top, and the gap of 2.7 eV is HSE06's by our DFT code.", "Only the nearest neighbours are listed, so longer bonds may be left out.", "The remaining notes are on the crystal's structure and ground state.", "The gap in r²SCAN is typically 20 to 30% too narrow, by our tests."], "caution": "Some of these results are doubtful; see the notes after them.", "values": {"host_band_gap_eV": 2.72, "stable_charges": [1, 0, -2, -4], "further_charges_may_be_stable": true, "transition_levels": [{"charges": "+1/0", "above_valence_band_eV": 0.36, "below_conduction_band_eV": 2.36}, {"charges": "0/-2", "above_valence_band_eV": 1.18, "below_conduction_band_eV": 1.54}, {"charges": "-2/-4", "above_valence_band_eV": 2.41, "below_conduction_band_eV": 0.31}]}, "structure": {"cell": {"a": 6.759, "b": 7.465, "c": 11.584, "beta": 122.96}, "sites": [["Y", "4e", 0.2043, 0.1239, 0.2512], ["Si", "4e", 0.1421, 0.6029, 0.0637], ["Se", "4e", 0.0806, 0.1747, 0.9275], ["Se", "4e", 0.2777, 0.6933, 0.9328], ["Se", "4e", 0.4171, 0.0267, 0.7646]], "relaxed_in": "r²SCAN", "starting_structure": "a calculated one from the Alexandria database"}, "ground_state": {"method": "r²SCAN", "program": "our DFT code", "energy_above_hull_meV_per_atom": 28, "magnetic_order": "none"}, "notes_on_the_results": {"notes": ["Charges from +2 to −4 were calculated, in a supercell of 60 atoms whose images lie 10.1 Å apart. There, at one mean-value k-point, away from Γ, VASP relaxed 21 defect structures with PBEsol, and then, with r²SCAN, the best at each charge that the defect held. A relaxation stops, often at its first step in the second functional, once it is predicted to gain under 4 meV more in the first or 8 meV in the second, and that gain is counted. One that runs out of steps may have up to 50 meV left. The size correction (after Kumagai and Oba) uses a static permittivity taken as 13.8 to 18.0 by axis. In our DFT code's perturbation theory with r²SCAN a polar vibration is too near zero in frequency to fix the permittivity, and that vibration is taken as real and very soft.", "As the Fermi level rises through the gap, the defect's charge goes from +1 to 0, then −2, then −4. (+1/0) lies 0.36 eV above the valence-band top and 2.36 eV below the conduction-band bottom. (0/−2) lies 1.18 eV above the valence-band top and 1.54 eV below the conduction-band bottom. It takes more than one electron at once (negative U), and there the charge −1 lies 0.21 eV higher. (−2/−4) lies 2.41 eV above the valence-band top and 0.31 eV below the conduction-band bottom. It takes more than one electron at once, but there the charge −3 lies 0.02 eV higher, so near that a negative U isn't shown.", "Counting from the valence-band top, the study from r²SCAN's energies, in the same gap, has (+1/0) at 0.36 eV; (0/−2) at 1.09 eV; (−2/−3) at 2.35 eV; (−3/−4) at 2.39 eV.", "At a charge of 0, one Se atom nearby moves 1.1 Å towards the site, and then has 1 Si at 2.33 Å, while 2 other Se atoms move 0.6 to 0.9 Å towards the site, and 4 atoms have between them formed 1 Se–Si bond of 2.33 Å and 1 Se–Se bond of 2.46 Å. At a charge of +1, with one unpaired electron and 82% of the atoms' spin on two Se, one Se atom nearby moves 1.3 Å towards the site, and then has 1 Si at 2.33 Å, while one other Se atom moves 0.9 Å towards the site, and 4 atoms have between them formed 1 Se–Si bond of 2.33 Å and 1 Se–Se bond of 2.46 Å. At a charge of −2, one Si atom nearby moves 1.1 Å, to lie between two empty sites, and then has 6 Se at 2.46 to 2.57 Å. At a charge of −4, one Si atom nearby moves 1.1 Å, to lie between two empty sites, and then has 6 Se at 2.66 to 2.78 Å.", "The study in r²SCAN has these doubts, which the hybrid hasn't tested. Two or more of the vacancy's holes can bond the anions around it in many ways, and the search began from few of those. In our tests on cations' vacancies a wider one lowered some states by over 1 eV, and changed the stable charges of 25 of 38, mostly by adding a positive one low in the gap. So at the charges that hold that many holes the energy may be too high, and a stable charge or a level may be missing or wrong.", "HSE06 often makes so wide a gap too narrow, by a few tenths of an eV or, in the widest, by over 2 eV, so levels may lie further from one edge or both than is given, and one just inside the true gap may be missed."], "on_the_method": {"known_error": "This sort of defect wasn't checked systematically, but donors' levels deeper than 0.1 eV were 0.3 eV from measured ones on average, and anion vacancies' 0.5 eV."}}, "run_times": {"this_property": ["Our DFT code, r²SCAN single point (20 atoms, 24 k-points): 16 s on 4 vCPUs (AMD EPYC).", "Our DFT code, HSE06 single point with band energies (20 atoms, 24 k-points, bands at 2 k-points): 2.2 min on 32 vCPUs (AMD EPYC).", "Our DFT code, r²SCAN single point with band energies (20 atoms, 36 k-points, bands at 4 k-points): 20 s on 4 vCPUs (AMD EPYC).", "Our DFT code, r²SCAN DFPT Γ-point phonons, permittivity and Born charges with their ground state (20 atoms, 36 k-points, further k-points of its own for the field's response): 90 s on 16 vCPUs (AMD EPYC).", "Our DFT code, r²SCAN DFPT Γ-point phonons with their ground state (20 atoms, 120 k-points): 3.3 min on 16 vCPUs (AMD EPYC).", "pydefect, finite-size charge corrections, 29 runs: 1 to 4 s each on 4 vCPUs, summing to 68 s.", "Its runs, timed or not, include those on the perfect crystal, and the semilocal search for the defect's structures."]}}